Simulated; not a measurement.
{"formula": "CrFe4", "space_group": "Fmmm", "property": "magnetic ground state among collinear orders", "method": {"name": "r²SCAN", "program": "dft", "known_error": "On metals of V to Ni other than oxides and halides in our tests, it told rightly whether a magnet has a net moment or is an antiferromagnet in 82 of 96, made strong magnets' net moments 14% too large on average, and gave moments to 13 of 22 that have no magnetic order. Its competing phases and elements may have used any of our builds. Put on one zero, their energies agreed within 0.13 meV per atom in nine of ten, but about one magnetic run in fifty ended in another state."}, "notes": ["The moments are spins alone, and a site's is that within a sphere whose radius is about 0.4 of its atom's shortest bond.", "A label such as Fe1 counts that element's sites, in the structure's order.", "The polarisation is averaged over about 0.1 eV.", "Moments that are too large can reverse the polarisation's sign, as they do in iron.", "r²SCAN puts the magnetic metals Cr, Fe and Co too low in energy beside many of their compounds, so one that has been made can seem unstable, most of all where that element is among its competing phases.", "In our tests r²SCAN made most magnetic metals' net moments too large, a few by over half. A weak moment can be several times too large, and even a large one may not be real."], "caution": "Some of these results are doubtful; see the notes after them.", "values": {"magnetic_order": "ferrimagnetic", "kind_of_order_is_decided_in_this_method": true, "net_moment_μB_per_formula_unit": 9.38, "magnetisation_T": 1.89, "site_moments_μB": {"Cr": -0.64, "Fe1": 2.75, "Fe2": 2.58}, "spin_polarisation_at_fermi_level_percent": 8, "list_of_orders": [{"order": "parallel spins on Fe1 and Fe2 with Cr opposed", "energy_meV_per_magnetic_atom": 0}, {"order": "spins opposed in none of the Fe1–Fe1 pairs at 2.48 Å, none of the Fe1–Fe2 pairs at 2.48 Å and all of the Fe2–Fe2 pairs at 4.02 Å (no moment on Cr)", "energy_meV_per_magnetic_atom": 5.8}, {"order": "spins opposed in none of the Cr–Cr pairs at 2.46 Å, all of the Cr–Fe2 pairs at 2.47 Å, all of the Fe1–Fe1 pairs at 2.48 Å, none of the Fe1–Fe2 pairs at 2.48 Å and none of the Fe2–Fe2 pairs at 4.02 Å (0.5 μB on Cr)", "energy_meV_per_magnetic_atom": 70}, {"order": "spins opposed in all of the Cr–Cr pairs at 2.46 Å, all of the Cr–Fe2 pairs at 2.47 Å, none of the Fe1–Fe1 pairs at 2.48 Å, none of the Fe1–Fe2 pairs at 2.48 Å and none of the Fe2–Fe2 pairs at 4.02 Å (1.6 μB on Cr)", "energy_meV_per_magnetic_atom": 269}]}, "structure": {"cell": {"a": 2.864, "b": 3.996, "c": 20.173}, "sites": [["Cr", "4a", 0, 0, 0], ["Fe", "8i", 0, 0, 0.1999], ["Fe", "8i", 0, 0, 0.4004]], "relaxed_in": "r²SCAN", "starting_structure": "a calculated one from the Materials Project"}, "ground_state": {"method": "r²SCAN", "program": "dft", "energy_above_hull_meV_per_atom": 99}, "notes_on_the_results": {"notes": ["By their coarse meshes of k-points, the list's energies can be several meV off.", "Spins are opposed in all of the Cr–Fe2 pairs at 2.47 Å and in none of the Fe1–Fe1 pairs at 2.48 Å.", "This is the lowest state found from 30 collinear starts. The list's distances and energies, per Cr or Fe atom, are from rougher runs with fewer k-points, on the structure relaxed from parallel spins. With the two compared states relaxed and with the full k-points, the best other state whose large spins aren't parallel lies 4.1 meV per Cr or Fe atom higher. The list leaves out further states, from +76 up."]}}